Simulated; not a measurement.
{"formula": "Y2Ni3ZnSi4", "space_group": "P-4m2", "property": "optical response and colour of a metal", "method": {"name": "r²SCAN", "program": "dft", "known_error": "In our tests on 21 metals, its reflectance near 633 nm missed the measured one by 4 percentage points in the median, but by 19 to 28 in copper, TiN and AuAl₂, and in an earlier test by 38 in VN."}, "notes": ["The spectrum is that of independent particles, without local fields or spin–orbit coupling. The free electrons' damping isn't calculated, but taken as 0.1 eV. The transitions between bands are smeared by 0.1 eV, and their lifetimes, which would smooth peaks and dips, are left out.", "A reflectance is a flat surface's at normal incidence, and the colour is that of its mirror reflection in daylight. They and ε are means over polarisations. The film is free-standing and has that mean ε, and the sunlight is AM1.5G. The sphere is far smaller than the wavelength, and a value for a range is a mean over photon energy. The dip is the lowest clear local minimum from 390 to 750 nm, and its place is only rough.", "The lowest plasmon is taken as the first energy at which ε₁ rises through zero with an ε₂ under 2, or under 5 if that zero is sharp. The strongest peak of energy loss can lie far higher. Over 8 eV ε₁ often grazes zero, so the plasmon can be many eV wide, and another zero could have counted. Its energy hasn't been tested against measurement."], "structure": {"cell": {"a": 3.945, "c": 9.708}, "sites": [["Y", "2g", 0, 0.5, 0.2572], ["Ni", "1a", 0, 0, 0], ["Ni", "2g", 0, 0.5, 0.6211], ["Zn", "1b", 0.5, 0.5, 0], ["Si", "1c", 0.5, 0.5, 0.5], ["Si", "1d", 0, 0, 0.5], ["Si", "2g", 0, 0.5, 0.8563]], "relaxed_in": "r²SCAN", "starting_structure": "a calculated one from the Alexandria database"}, "values": {"unscreened_plasma_energy_of_free_electrons_eV": 4.88, "least_unscreened_plasma_energy_over_polarisations_eV": 3.29, "polarisation_of_plasmon_and_onset": "across c", "lowest_plasmon_eV": 17.21, "interband_onset_eV": null, "reflectance_percent": {"450 nm": 45, "550 nm": 46, "633 nm": 42, "650 nm": 42}, "permittivity_at_633_nm": {"ε1": 4.7, "ε2": 13}, "dip_in_reflectance": {"wavelength_nm": 670, "reflectance_percent": 41}, "interband_ε2": {"0.5 eV": 56, "0.75 eV": 28, "1 eV": 23, "1.25 eV": 19, "1.5 eV": 13, "2 eV": 13, "3 eV": 13, "5 eV": 9.1}, "colour_CIELAB": {"L*": 73, "a*": -1, "b*": 0, "C*": 1}, "sunlight_absorbed_by_an_opaque_piece_percent": 45, "daylight_through_a_10_nm_film_percent": 30, "width_of_hyperbolic_range_eV": 0.0, "absorption_of_a_small_sphere_in_water_um2_per_um3": {"400 to 700 nm": 16, "700 to 1350 nm": 8.7}, "mean_interband_ε2_from_800_to_2500_nm": 25}, "ground_state": {"method": "r²SCAN", "program": "dft", "energy_above_hull_meV_per_atom": 0, "magnetic_order": "none"}, "notes_on_the_results": {"notes": ["The free electrons' plasma energy is 4.88 eV (5.5 across c and 3.3 along c). The plasmon is given for light polarised across c, where the crystal conducts best. That polarisation's ε₁ first rises through zero at 1.65 eV, but with an ε₂ of 9.7 that is too damped to count as a plasmon. The lowest zero that is sharp, or has little loss, is the plasmon at 17.21 eV.", "Up to 8 eV, the mean ε₂ of the transitions between bands has a local peak of 15 at 2.2 eV. For light polarised across c, the ε₂ of the transitions between bands is already over 1 at 0.3 eV, the lowest energy that is looked at, so no onset is given. A clear window, in which it stays under 1 just above the plasmon, is looked for only where the plasmon lies under 5 eV.", "At 633 nm, depending on the polarisation, it reflects 41% across c and 45% along c, a contrast of 4 points.", "Between 0.5 and 5 eV, a small sphere of it in water absorbs with its most prominent peak at 1.64 eV, where its cross-section for each volume is 15 μm² per μm³ and ε is −0.16 + 9.7i for the polarisation that absorbs most. By 5 eV that cross-section has risen further, to 52. The sphere's plasmon needs ε₁ near −3.5 and a small ε₂.", "From 3.94 eV to 5.35 eV, ε₁ is negative for one polarisation and positive for another, and that is the widest of several such stretches. But to count as hyperbolic it has to be larger in size than ε₂ in both, and no such range is 0.05 eV wide. Within that stretch it comes nearest at 4.33 eV, where ε is 0.94 + 10i across c and −0.94 + 9.8i along c."]}, "run_times": {"this_property": ["r²SCAN single point with independent-particle optics (10 atoms, 384 k-points, 192-point k-mesh for the optics, 126 bands, k·p interpolation between the k-points): 86 s on 4 vCPUs (AMD EPYC)."]}}